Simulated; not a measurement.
{"conductor": "Rh (fcc)", "boundary": "Σ9 (114)[1-10] symmetric tilt boundary", "disorientation_deg": 38.9, "guest": "Zn", "series": ["The resistance that guests add to the Σ9 (114)[1-10] symmetric tilt boundary of Rh (fcc)", "The resistance that Zn adds to conductors' grain boundaries"], "method": "Landauer transmission at zero bias between two semi-infinite perfect crystals, from plane-wave PAW DFT in our DFT code, in r²SCAN, PBEsol and LAK (the meta-GGA of Lebeda, Aschebrock and Kümmel), all on one structure. The junction's potential comes from a slab of 120 atoms, with about 15 Å or more of each crystal, k-points that span 38 Å or more, a Gaussian smearing of 0.1 eV and no search for lower electronic states. Each crystal's potential comes from a bulk run of its own. The plane waves fade out smoothly around 450 eV in r²SCAN, 360 eV in PBEsol and 570 eV in LAK. The conductance per area, G, is averaged over the electrons' energies at 300 K, with the atoms at rest, and is summed over 494 inequivalent k-points in r²SCAN, which the program refined. With G₁ and G₂ the perfect crystals' ballistic conductances, the specific resistance is 1/G − (1/G₁ + 1/G₂)/2, a formula that takes the arriving electrons' directions to be randomised. 1 fΩ m² is 10⁻¹⁵ Ω m². Those sizes and methods are of the cell with 3.26 guests per nm². The clean boundary has the same cutoffs, in its own repeat.", "structure_found_by": "The clean boundary is flat, ordered and at 0 K. 1,774 trials on interatomic potentials, ranked by the learned potential PET-MAD, proposed its forms. r²SCAN relaxed the best in a periodic bicrystal, whose boundaries are about 12 Å apart, and this is the lowest that ended soundly, or the simplest that ties with it. It was then set between two perfect crystals at r²SCAN's lattice, which were held at the offset of that bicrystal's grains, and r²SCAN relaxed the 24 Å between them again, in a slab with about 7 Å or more of each. At 0.82 guests per nm², a learned potential proposed the guest's sites, r²SCAN relaxed 6 of them, and the lowest sound one was taken. Each denser cell starts from that site in a smaller repeat, with no new search, so it needn't be the lowest form at its coverage, and whether it would form wasn't calculated. Every cell was relaxed as a bicrystal with guests at one of its two boundaries, whose grains could part and slide, and then between perfect crystals as the clean one was. The guests are an ordered array, and not a random one. The dilute guest had no moment over 0.1 μB, so no cell has spin.", "tests": "On 15 ordered grain boundaries in 11 conductors, 25 Å of each crystal in the slab changed the resistance by at most 0.5%. Relaxing a region about 10 Å thicker around each of those boundaries changed its resistance by at most 2%. As a second code, SIESTA with TBtrans repeated 200 of our smaller ordered boundaries in PBEsol, on the same structures and by the same formula. Of those, 95 had a guest, and 183 were drawn at random. It gave no result on 2 more. Our DFT code's whole resistance differed from SIESTA's by a median 1.3%, and by at most 20%. In seven null tests, in which the guest was the host's own atom in a shaken supercell, the resistance came within 1.5% of the clean boundary's, and our margin for a real change is twice that. Without the refined run, what the guests add in the main method moved by a median 0.2% of the clean boundary's resistance, and by at most 3%, in 51 cells of 19 cases. A null test at copper's coherent twin was then 3.6% off, so without that run the margin is 7% at a boundary that reflects under a tenth.", "lab_check": "We found no usable measurement of what a known amount of an impurity adds to a boundary's resistance. On elemental metals' clean boundaries this method missed its lab check, as in earlier studies, since real polycrystals resisted up to several times as much.", "the_dilute_site": {"about": "In r²SCAN, PBEsol and RPBE, on r²SCAN's structures, scaled to each method's lattice, at a fixed length and at 0 K. A negative energy favours the boundary over the guest's lowest site in the bulk. In 20 tests, twice the area moved such an energy by about 0.04 eV on average (3 to 6% of the mean size), and by 0.2 eV at most. The lab check above isn't of these energies.", "sort": "in place of Rh", "distance_from_the_boundary's_plane_A": 2.21, "segregation_energy_eV": {"r²SCAN": -0.28, "PBEsol": -0.28, "RPBE": -0.29}}, "by_coverage": [{"guests_per_nm2": 0.82, "guests'_spacing_along_their_rows_and_between_those_A": [10.7, 11.3], "doubts": ["Some of these results are doubtful; see the notes after them."], "results": {"r²SCAN": {"specific_resistance_fOhm_m2": 0.455, "conductance_per_fOhm_m2": 1.141, "perfect_crystal's_ballistic_conductance_per_fOhm_m2": 2.37, "percent_of_channels_reflected": 51.9, "program's_estimate_of_the_k_sum's_error_in_the_conductance_percent": 0.9}, "PBEsol": {"specific_resistance_fOhm_m2": 0.466, "conductance_per_fOhm_m2": 1.123, "perfect_crystal's_ballistic_conductance_per_fOhm_m2": 2.36, "percent_of_channels_reflected": 52.3, "program's_estimate_of_the_k_sum's_error_in_the_conductance_percent": 0.8}, "LAK": {"specific_resistance_fOhm_m2": 0.444, "conductance_per_fOhm_m2": 1.16, "perfect_crystal's_ballistic_conductance_per_fOhm_m2": 2.39, "percent_of_channels_reflected": 51.5, "program's_estimate_of_the_k_sum's_error_in_the_conductance_percent": 0.9}}, "clean_boundary's_specific_resistance_fOhm_m2": {"r²SCAN": 0.41, "PBEsol": 0.419, "LAK": 0.399}, "added_resistance_fOhm_m2": {"r²SCAN": 0.046, "PBEsol": 0.047, "LAK": 0.045}, "added_as_percent_of_the_clean": {"r²SCAN": 11, "PBEsol": 11, "LAK": 11}, "agreement": "All 3 methods with a value have it raise the resistance, by 11%.", "in_r²SCAN": {"guest's_neighbours_within_1.25_times_its_shortest_bonds_A": {"Rh": [2.66, 2.67, 2.77, 2.8, 2.8, 2.8, 2.82, 2.82, 2.87, 2.87, 2.89, 2.89, 2.98]}, "widening_over_the_clean_boundary_A": 0.01, "grains'_slide_from_the_start_A": 0.0, "largest_change_in_a_distance_under_3.5_A_from_the_start_A": 0.01, "guest's_Bader_charge_e": 0.54}, "notes_on_the_results": {"doubts": ["In r²SCAN and PBEsol and LAK this cell or the clean one lacks the second, refined self-consistent run, so their difference is less sure."]}}, {"guests_per_nm2": 3.26, "guests'_spacing_along_their_rows_and_between_those_A": [2.7, 11.4], "doubts": ["Some of these results are doubtful; see the notes after them."], "results": {"r²SCAN": {"specific_resistance_fOhm_m2": 0.591, "conductance_per_fOhm_m2": 0.9872, "perfect_crystal's_ballistic_conductance_per_fOhm_m2": 2.37, "percent_of_channels_reflected": 58.3, "program's_estimate_of_the_k_sum's_error_in_the_conductance_percent": 0.9}, "PBEsol": {"specific_resistance_fOhm_m2": 0.6, "conductance_per_fOhm_m2": 0.976, "perfect_crystal's_ballistic_conductance_per_fOhm_m2": 2.36, "percent_of_channels_reflected": 58.6, "program's_estimate_of_the_k_sum's_error_in_the_conductance_percent": 0.9}, "LAK": {"specific_resistance_fOhm_m2": 0.579, "conductance_per_fOhm_m2": 1.003, "perfect_crystal's_ballistic_conductance_per_fOhm_m2": 2.39, "percent_of_channels_reflected": 58.0, "program's_estimate_of_the_k_sum's_error_in_the_conductance_percent": 0.9}}, "clean_boundary's_specific_resistance_fOhm_m2": {"r²SCAN": 0.41, "PBEsol": 0.419, "LAK": 0.399}, "added_resistance_fOhm_m2": {"r²SCAN": 0.181, "PBEsol": 0.181, "LAK": 0.18}, "added_as_percent_of_the_clean": {"r²SCAN": 44, "PBEsol": 43, "LAK": 45}, "agreement": "All 3 methods with a value have it raise the resistance, by 43% to 45%.", "in_r²SCAN": {"guest's_neighbours_within_1.25_times_its_shortest_bonds_A": {"Zn": [2.69, 2.69], "Rh": [2.73, 2.76, 2.81, 2.81, 2.84, 2.85, 2.89, 2.89, 2.94, 2.95, 2.98]}, "widening_over_the_clean_boundary_A": 0.04, "grains'_slide_from_the_start_A": 0.03, "largest_change_in_a_distance_under_3.5_A_from_the_start_A": 0.13, "guest's_Bader_charge_e": 0.48}, "notes_on_the_results": {"doubts": ["In r²SCAN and PBEsol and LAK this cell or the clean one lacks the second, refined self-consistent run, so their difference is less sure."]}}], "the_boundary": {"about": "In r²SCAN, for the clean boundary in the periodic bicrystal. A bond joins atoms within 3.24 Å. An atom is disturbed if its neighbours lie, as a root mean square, over a tenth of the shortest bond from their places in either grain.", "lattice_constants_A": [3.801, 3.801, 3.801], "energy_J_m2": 1.258, "excess_volume_A3_per_A2": 0.16, "repeat's_area_A2": 30.6, "the_boundary's_plane_is": "a glide plane", "disturbed_atoms_per_nm2": 45.7, "net_bonds_missing_per_nm2": 6.5, "shortest_distances_A": {"bicrystal": {"Rh–Rh": 2.57}, "bulk": {"Rh–Rh": 2.69}}}, "structure_at_3.26_guests_per_nm2": {"guest's_place_among_the_atoms_between_counted_from_0": 22, "repeat_in_the_plane_A": [[2.6874, 0.0, 0.0], [0.0, 11.4019, 0.0]], "lower_crystal": {"fills_the_heights_below_A": 0.079, "vectors_A": [[-2.6874, 0.0, 0.0], [0.0, -11.4019, 0.0], [1.3437, -4.4341, 0.4479]], "atoms_A": [["Rh", 2.016, 2.856, 6.126]]}, "atoms_between_A": [["Rh", 0.672, 3.488, 0.298], ["Rh", 2.016, 10.457, 0.765], ["Rh", 0.672, 6.022, 1.186], ["Rh", 2.016, 1.59, 1.646], ["Rh", 0.672, 8.558, 2.099], ["Rh", 2.016, 4.119, 2.526], ["Rh", 0.672, 11.101, 3.014], ["Rh", 2.016, 6.651, 3.416], ["Rh", 0.672, 2.23, 3.889], ["Rh", 2.016, 9.192, 4.342], ["Rh", 0.672, 4.744, 4.756], ["Rh", 2.016, 0.334, 5.25], ["Rh", 0.672, 7.274, 5.64], ["Rh", 2.016, 2.843, 6.154], ["Rh", 0.672, 9.859, 6.585], ["Rh", 2.016, 5.369, 6.975], ["Rh", 0.672, 0.967, 7.534], ["Rh", 2.016, 7.944, 7.839], ["Rh", 0.672, 3.416, 8.39], ["Rh", 2.016, 10.496, 8.861], ["Rh", 0.672, 6.044, 9.099], ["Rh", 0.672, 8.496, 10.052], ["Zn", 2.019, 1.565, 10.021], ["Rh", 2.016, 4.281, 10.515], ["Rh", 0.672, 10.758, 11.207], ["Rh", 0.672, 6.397, 11.612], ["Rh", 0.672, 2.928, 12.259], ["Rh", 2.016, 8.516, 12.371], ["Rh", 2.016, 0.764, 12.889], ["Rh", 2.016, 5.163, 13.427], ["Rh", 0.672, 10.071, 13.97], ["Rh", 2.016, 2.833, 14.522], ["Rh", 0.672, 7.318, 14.583], ["Rh", 2.016, 0.393, 15.435], ["Rh", 0.672, 4.801, 15.719], ["Rh", 2.016, 9.182, 16.112], ["Rh", 0.672, 2.279, 16.72], ["Rh", 2.016, 6.701, 16.975], ["Rh", 0.672, 11.092, 17.556], ["Rh", 2.016, 4.188, 17.987], ["Rh", 0.672, 8.579, 18.379], ["Rh", 2.016, 1.611, 18.909], ["Rh", 0.672, 6.083, 19.274], ["Rh", 2.016, 10.478, 19.775], ["Rh", 0.672, 3.527, 20.212], ["Rh", 2.016, 7.962, 20.638], ["Rh", 0.672, 0.979, 21.126], ["Rh", 2.016, 5.432, 21.53], ["Rh", 0.672, 9.849, 22.009], ["Rh", 2.016, 2.887, 22.446], ["Rh", 0.672, 7.321, 22.886], ["Rh", 2.016, 0.348, 23.353], ["Rh", 0.672, 4.785, 23.777], ["Rh", 2.016, 9.215, 24.239]], "upper_crystal": {"fills_the_heights_above_A": 24.46, "vectors_A": [[2.6874, 0.0, 0.0], [0.0, 11.4019, 0.0], [-1.3437, 4.4341, 0.4479]], "atoms_A": [["Rh", 0.672, 8.582, 18.414]]}}, "run_times": ["r²SCAN relaxation between two leads, in our DFT code (86 atoms): 10 s on one H200.", "r²SCAN relaxation of a bicrystal and its third vector, in our DFT code, 2 runs (216 atoms): 97 to 418 s each on 32 vCPUs (AMD EPYC, Intel Xeon).", "r²SCAN relaxation between two leads, in our DFT code, in which at least one calculation stopped for want of memory: 422 s on 32 vCPUs (AMD EPYC).", "r²SCAN relaxation between two leads, in our DFT code (344 atoms): 53 s on one H100.", "r²SCAN transmission in our DFT code (480 atoms): 1,246 s on one H100.", "PBEsol transmission in our DFT code (480 atoms): 1,166 s on one H100.", "LAK transmission in our DFT code (480 atoms): 3,793 s on one H100.", "r²SCAN transmission in our DFT code, 2 runs (120 atoms): 892 to 933 s each on 32 vCPUs (AMD EPYC, AMD EPYC 9755).", "PBEsol transmission in our DFT code, 2 runs (120 atoms): 817 to 986 s each on 32 vCPUs (AMD EPYC, AMD EPYC 9755).", "LAK transmission in our DFT code, 2 runs (120 atoms): 996 to 1,144 s each on 32 vCPUs (AMD EPYC, AMD EPYC 9755).", "r²SCAN relaxation of a bicrystal and its third vector, in our DFT code, 2 runs (54 atoms): 46 to 135 s each on 16 vCPUs (Intel Xeon, Intel Xeon Platinum 8375C).", "r²SCAN relaxation between two leads, in our DFT code (86 atoms): 157 s on 32 vCPUs (AMD EPYC)."]}